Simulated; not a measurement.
{"formula": "LaYS3", "space_group": "P2_1/m", "property": "lattice thermal conductivity", "of": {"temperature_K": 300}, "method": {"name": "the phonons' Boltzmann equation with three-phonon, four-phonon and isotope scattering, and wave-like tunnelling between branches, on forces from r²SCAN", "program": "The DFT code, phono3py 4.13 and FourPhonon 1.3, with our own scripts for the force constants", "known_error": "In our test of r²SCAN near 300 K on 44 crystals that are bonded in three dimensions, it lay typically 13% above single crystals' measured values and 50% above polycrystals', and one in ten was off by a factor of 2."}, "notes": ["The crystal is taken as perfectly ordered, and any mixing of its elements on one kind of site, as in a solid solution, would usually lower the conductivity, and greatly if their masses differ widely.", "The conductivity is a mean over directions, for the perfect lattice as it is at 0 K, whether or not that survives to this temperature.", "The force constants were fitted to the forces in 70 randomly displaced supercells, with Born charges found by perturbation theory with r²SCAN.", "The strongest bonds set the cubic forces' share, which says little of a loosely held atom.", "The carriers' medians are weighted by the heat that each mode carries, and that of the free path needn't be the product of the other two. These medians follow whichever modes still carry the heat, so more scattering can raise them.", "The carriers' speed along a direction is only its part that way, and the figures that name no direction are of the mean.", "Branches are counted from the lowest at each wavevector.", "The phonons' mesh has 99 wavevectors, and a listed mode's share of the heat is that of all its equivalent wavevectors together. The modes nearest Γ also stand for the longer waves that the mesh misses, so their shares, and those of the lowest frequencies, depend on the mesh.", "Tunnelling between branches is in the conductivity, and is left out of the shares of the heat and of the medians.", "An element's sites are numbered in the order in which the structure lists them.", "Wavevectors q are in the reciprocal axes of the conventional cell.", "The remaining notes are on the crystal's structure and ground state.", "The gap in r²SCAN is typically 20 to 30% too narrow, by our tests."], "values": {"conductivity_W_per_m_K": 1.7, "conductivity_by_axis_W_per_m_K": {"a": 1.1, "b": 2.7, "c": 1.4}, "principal_conductivities_W_per_m_K": [1.1, 1.4, 2.7], "isotopically_pure_conductivity_W_per_m_K": 1.7, "conductivity_in_100_nm_grains_W_per_m_K": 1.4, "conductivity_by_axis_within_one_100_nm_grain_W_per_m_K": {"a": 0.96, "b": 2.2, "c": 1.1}, "frequency_below_which_heat_is_carried_in_100_nm_grains_cm-1": {"50%": 55, "90%": 147}, "percent_of_heat_by_the_lowest_three_branches_in_100_nm_grains": 32, "lattice_thermal_diffusivity_mm2_per_s": 1.1, "isochoric_heat_capacity_MJ_per_m3_K": 1.61, "heat_carriers": {"median_free_path_nm": 21, "median_speed_km_per_s": 2.3, "median_lifetime_ps": 8.0, "percent_of_heat_capacity_that_carries_half_the_heat": 0.67}, "heat_carriers_along_the_best_direction": {"median_speed_km_per_s": 1.6, "median_lifetime_ps": 5.3, "percent_of_heat_capacity_that_carries_half_the_heat": 0.99}, "heat_carriers_along_the_worst_direction": {"median_speed_km_per_s": 1.5, "median_lifetime_ps": 9.0, "percent_of_heat_capacity_that_carries_half_the_heat": 0.33}, "frequency_below_which_heat_is_carried_cm-1": {"50%": 47, "90%": 131}, "percent_of_heat_by_frequency_cm-1": {"0 to 20": 5, "20 to 40": 32, "40 to 60": 25, "60 to 80": 9, "80 to 100": 9, "100 to 120": 7, "120 to 140": 3, "140 to 160": 3, "160 to 180": 2, "over 180": 4}, "percent_of_heat_by_branch": {"1": 13, "2": 20, "3": 5, "4": 10, "5": 10, "6": 5, "7 to 120": 38}, "modes_that_carry_the_most_heat": [{"branch": 5, "at": "q = (0, 1/11, 0)", "equivalent_wavevectors": 2, "frequency_cm-1": 42, "speed_km_per_s": 5.2, "lifetime_ps": 24, "percent_of_heat": 7.3}, {"branch": 2, "at": "q = (0, 1/11, 1/3)", "equivalent_wavevectors": 4, "frequency_cm-1": 26, "speed_km_per_s": 2.8, "lifetime_ps": 29, "percent_of_heat": 4.3}, {"branch": 6, "at": "q = (0, 1/11, 1/3)", "equivalent_wavevectors": 4, "frequency_cm-1": 50, "speed_km_per_s": 5.0, "lifetime_ps": 8.0, "percent_of_heat": 3.7}, {"branch": 2, "at": "q = (0, 0, 1/3)", "equivalent_wavevectors": 2, "frequency_cm-1": 16, "speed_km_per_s": 3.0, "lifetime_ps": 47, "percent_of_heat": 3.1}, {"branch": 4, "at": "q = (0, 0, 1/3)", "equivalent_wavevectors": 2, "frequency_cm-1": 27, "speed_km_per_s": 3.6, "lifetime_ps": 32, "percent_of_heat": 2.9}, {"branch": 2, "at": "q = (0, 1/11, 0)", "equivalent_wavevectors": 2, "frequency_cm-1": 23, "speed_km_per_s": 3.0, "lifetime_ps": 23, "percent_of_heat": 2.4}, {"branch": 2, "at": "q = (1/3, 1/11, −1/3)", "equivalent_wavevectors": 4, "frequency_cm-1": 37, "speed_km_per_s": 2.6, "lifetime_ps": 16, "percent_of_heat": 2.4}, {"branch": 1, "at": "q = (0, 0, 1/3)", "equivalent_wavevectors": 2, "frequency_cm-1": 13, "speed_km_per_s": 2.5, "lifetime_ps": 52, "percent_of_heat": 2.4}], "heat_capacity_weighted_anharmonic_linewidth_percent_of_frequency": 2.3, "cubic_forces_at_classical_thermal_displacements_percent_of_harmonic": 16, "four_phonon_percent_of_heat_carrying_phonons_scattering": 10, "tunnelling_percent_of_conductivity": 19}, "structure": {"cell": {"a": 11.136, "b": 4.028, "c": 21.773, "beta": 101.27}, "sites": [["La", "2e", 0.0912, 0.25, 0.364], ["La", "2e", 0.1998, 0.25, 0.0369], ["La", "2e", 0.309, 0.25, 0.2332], ["La", "2e", 0.698, 0.25, 0.2668], ["Y", "2e", 0.03, 0.25, 0.8502], ["Y", "2e", 0.1799, 0.25, 0.5462], ["Y", "2e", 0.4469, 0.25, 0.9165], ["Y", "2e", 0.523, 0.25, 0.5876], ["S", "2e", 0.0372, 0.25, 0.2297], ["S", "2e", 0.1249, 0.25, 0.663], ["S", "2e", 0.255, 0.25, 0.8233], ["S", "2e", 0.3636, 0.25, 0.4644], ["S", "2e", 0.453, 0.25, 0.134], ["S", "2e", 0.4935, 0.25, 0.7202], ["S", "2e", 0.6438, 0.25, 0.0137], ["S", "2e", 0.6575, 0.25, 0.4016], ["S", "2e", 0.7484, 0.25, 0.6732], ["S", "2e", 0.795, 0.25, 0.8649], ["S", "2e", 0.914, 0.25, 0.5363], ["S", "2e", 0.9423, 0.25, 0.0565]], "relaxed_in": "r²SCAN", "starting_structure": "a calculated one from the Materials Project"}, "ground_state": {"method": "r²SCAN", "program": "dft", "energy_above_hull_meV_per_atom": 0, "magnetic_order": "none"}, "notes_on_the_results": {"notes": ["The direction of the lowest principal value lies 17° from the normal to b and c.", "The conductivity would be 10% higher without four-phonon scattering, and 1% lower in the relaxation-time approximation.", "Our own correction for the longest sound waves, which phono3py's mesh samples poorly, gives 12% of the conductivity.", "The grains' walls are taken to scatter every phonon. The conductivity in grains includes 0.33 W/(m K) of tunnelling, which was calculated again with the walls' scattering added to the modes' widths. The values by axis within one grain include tunnelling.", "Tunnelling isn't calculated again for the mean values without four-phonon scattering and with one isotope of each element, but is held at 0.33 W/(m K).", "By the fitted force constants, the lowest optical mode at Γ is 37 cm⁻¹, moving the atoms mostly along a, with 35% of its kinetic energy on La (17% on La2), 33% on Y (11% on Y3) and 32% on S; and the lowest mode of the waves that double the cell, at q = (0, 0, 1/2), is 19 cm⁻¹, moving the atoms mostly along a, with 46% of its kinetic energy on La (20% on La2 and 12% on La3), 29% on S and 25% on Y (12% on Y3 and 11% on Y1). Under 40 cm⁻¹ the fit can be off by tens of cm⁻¹, and can hide a weak instability. A mode can be low because its atoms are heavy, so these shares needn't show which atom is held most loosely.", "A separate calculation of its harmonic spectrum, by frozen waves, found no imaginary mode at its own wavevectors."]}, "run_times": {"this_property": ["Drawing of randomly displaced supercells: 4 s on 4 vCPUs (AMD EPYC).", "r²SCAN single point, 74 runs: from 17 s (160 atoms, 2 k-points) to 3.5 min (200 atoms, 4 k-points) on 16 vCPUs, summing to 71 min.", "r²SCAN DFPT permittivity and Born charges with their ground state (40 atoms, 24 k-points, further k-points of its own for the field's response): 7.1 min on 16 vCPUs (Intel Xeon).", "phono3py and FourPhonon, phonon Boltzmann transport with three-phonon scattering and randomly sampled four-phonon processes, after a fit of force constants to given forces (40 atoms, 99 three-phonon q-points): 15 min on 16 vCPUs (Intel Xeon).", "Together these used 25 vCPU-hours."]}}